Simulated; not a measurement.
{"formula": "Ni2In9", "space_group": "P2/m", "property": "relaxed structure and formation energy", "method": {"name": "r²SCAN", "program": "dft", "known_error": "On alloys and other crystals with few anions or none in our tests, it missed measured formation enthalpies by 0.05 eV per atom and volumes by 1.5% on average. Its competing phases and elements may have used any of our builds. Put on one zero, their energies agreed within 0.13 meV per atom in nine of ten, but about one magnetic run in fifty ended in another state."}, "notes": ["The hull is built from a list of measured and predicted phases of these elements, in the same method. Most of those were relaxed by a learned potential and then loosely by DFT, which in a few left the potential's cell as it was.", "In our tests the cohesive energies of 22 transition metals missed by 0.4 eV per atom on average, and a compound carries its elements' errors in proportion.", "The states at the Fermi level are averaged over about 0.1 eV.", "A label such as In1 counts that element's sites, in the structure's order.", "The formation energy is relative to ferromagnetic fcc Ni and tetragonal In.", "Our list of phases has no other structure of this formula, so none was compared."], "caution": "Some of these results are doubtful; see the notes after them.", "values": {"formation_energy_eV_per_atom": -0.032, "energy_above_hull_meV_per_atom": 78, "cohesive_energy_eV_per_atom": 2.84, "band_gap_eV": 0.0, "states_at_fermi_level_per_eV_per_atom": 0.4, "unenhanced_sommerfeld_coefficient_mJ_per_K2_per_mol_of_atoms": 0.95, "density_g_per_cm3": 7.61, "volume_Å3_per_atom": 22.83, "magnetic_order": "none", "dimensions_of_bonding": 3, "is_polar": false, "nearest_neighbours_Å": {"Ni–In": 2.62, "In–In": 3.02}, "neighbours": {"Ni": "7 In at 2.62 to 2.68 Å and 1 Ni at 2.73 Å", "In1": "8 In (2 at 3.06, 2 at 3.13 and 4 at 3.28 Å) [hexagonal bipyramid]", "In2": "7 In at 3.02 to 3.13 Å", "In3": "1 Ni at 2.62 Å and 5 In (1 at 3.02, 2 at 3.13 and 2 at 3.16 Å)", "In4": "2 Ni at 2.65 Å (72° apart) and 7 In at 3.13 to 3.28 Å", "In5": "4 Ni (2 at 2.63 and 2 at 2.68 Å) and 5 In (2 at 3.07, 2 at 3.13 and 1 at 3.22 Å)"}, "lowest_mixture_of_other_formulas": [{"formula": "Ni3In7", "space_group": "Im-3m", "share_of_atoms": 0.606, "formation_energy_eV_per_atom": -0.183, "structure_is_from": "the Materials Project"}, {"formula": "In", "share_of_atoms": 0.394}], "energy_above_that_mixture_meV_per_atom": 78}, "structure": {"cell": {"a": 9.384, "b": 3.128, "c": 9.112, "beta": 110.1}, "sites": [["Ni", "2m", 0.4839, 0, 0.3455], ["In", "1a", 0, 0, 0], ["In", "2m", 0.0144, 0, 0.3402], ["In", "2m", 0.3275, 0, 0.8097], ["In", "2n", 0.3268, 0.5, 0.1107], ["In", "2n", 0.3137, 0.5, 0.4589]], "relaxed_in": "r²SCAN", "before_relaxation": {"source": "a calculated one from the Alexandria database", "space_group": "P2/m", "cell": {"a": 7.776, "b": 3.543, "c": 9.344, "beta": 93.45}, "sites": [["Ni", "2m", 0.4247, 0, 0.3651], ["In", "1a", 0, 0, 0], ["In", "2m", 0.041, 0, 0.3397], ["In", "2m", 0.3464, 0, 0.8523], ["In", "2n", 0.3073, 0.5, 0.1608], ["In", "2n", 0.3112, 0.5, 0.56]]}}, "notes_on_the_results": {"notes": ["DFT reaches this structure both by itself and after a learned potential has taken the relaxation's first steps. No distortion of lower symmetry was looked for, except any that an order of spins or orbitals brings, so the crystal may be unstable against one.", "The crystal's relaxation moved far from the starting structure.", "No lower state came from starting with parallel or opposed spins."]}, "run_times": {"relaxation_and_ground_state": ["The learned potential PET-OMat, first guess at the structure, which DFT may not use (11 atoms): 7 s on 4 vCPUs (Intel Xeon).", "r²SCAN single point, 6 runs (11 atoms): from 17 s (144 k-points, light settings) to 32 s (48 k-points, spin-polarised) on 4 vCPUs (Intel Xeon), summing to 2.2 min.", "r²SCAN single point, 9 runs: from 6 s (11 atoms, 140 k-points, spin-polarised, light settings) to 32 s (22 atoms, 72 k-points, spin-polarised, light settings) on 16 vCPUs, summing to 2.5 min.", "r²SCAN relaxation, 5 runs (11 atoms): from 11 s (150 k-points, 9 steps) to 48 s (144 k-points, 16 steps) on 16 vCPUs, summing to 2.2 min.", "r²SCAN single point with band energies (11 atoms, 192 k-points, bands at 270 k-points): 31 s on 16 vCPUs (Intel Xeon).", "Together these used 93 vCPU-minutes."]}}